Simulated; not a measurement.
{"formula": "La2SnO2Se3", "space_group": "Pnma", "property": "relaxed structure and formation energy", "method": {"name": "r²SCAN", "program": "dft", "known_error": "On compounds other than oxides and halides in our tests, it missed measured formation enthalpies by 0.06 eV per atom and volumes by 1.6% on average. Its competing phases and elements may have used any of our builds. Put on one zero, their energies agreed within 0.13 meV per atom in nine of ten, but about one magnetic run in fifty ended in another state."}, "notes": ["A learned potential took the relaxation's first steps, and DFT finished it. No distortion of lower symmetry was looked for, except any that an order of spins or orbitals brings, so the crystal may be unstable against one.", "The values with spin–orbit coupling rest on a further run, with no atom moved. All the others leave it out.", "The hull is built from a list of measured and predicted phases of these elements, in the same method. Most of those were relaxed by a learned potential and then loosely by DFT, which in a few left the potential's cell as it was.", "A label such as Se1 counts that element's sites, in the structure's order.", "Our list of phases has no other structure of this formula, so none was compared.", "The gap in r²SCAN is typically 20 to 30% too narrow, by our tests.", "With spin–orbit coupling a gap in r²SCAN is usually too narrow, so it needn't be nearer the real one than the gap without."], "caution": "Some of these results are doubtful; see the notes after them.", "structure": {"cell": {"a": 6.013, "b": 19.98, "c": 5.984}, "sites": [["La", "8d", 0.2474, 0.0591, 0.0029], ["Sn", "4c", 0.3512, 0.25, 0.4269], ["O", "8d", 0.0009, 0.0006, 0.7486], ["Se", "4c", 0.2701, 0.25, 0.0023], ["Se", "8d", 0.2434, 0.1315, 0.5099]], "relaxed_in": "r²SCAN", "before_relaxation": {"source": "a guess, made by putting other elements into another crystal's structure, and relaxing or resizing it with learned potentials", "space_group": "Pnma", "cell": {"a": 5.999, "b": 20.038, "c": 5.97}, "sites": [["La", "8d", 0.2471, 0.0589, 0.0033], ["Sn", "4c", 0.3532, 0.25, 0.4279], ["O", "8d", 0.0009, 0.0006, 0.7484], ["Se", "4c", 0.2722, 0.25, 0.0029], ["Se", "8d", 0.2419, 0.1318, 0.5122]]}}, "values": {"formation_energy_eV_per_atom": -2.294, "energy_above_hull_meV_per_atom": 0, "cohesive_energy_eV_per_atom": 5.34, "band_gap_eV": 1.47, "gap_is_direct": true, "least_direct_gap_eV": 1.47, "density_g_per_cm3": 6.15, "volume_Å3_per_atom": 22.47, "magnetic_order": "none", "formation_energy_with_spin_orbit_eV_per_atom": -2.293, "band_gap_with_spin_orbit_eV": 1.34, "least_direct_gap_with_spin_orbit_eV": 1.34, "dimensions_of_bonding": 3, "is_polar": false, "nearest_neighbours_Å": {"La–O": 2.42, "Sn–Se": 2.5}, "neighbours": {"La": "4 O (3 at 2.42 and 1 at 2.44 Å) and 4 Se (1 at 3.29, 1 at 3.32 and 2 at 3.36 Å) [2 more Se at 3.81 to 3.82 Å]", "Sn": "6 Se (4 at 2.50 to 2.59 and 2 at 3.48 to 3.52 Å)", "O": "4 La (3 at 2.42 and 1 at 2.44 Å)", "Se1": "4 Sn (2 at 2.55 to 2.59 and 2 at 3.48 to 3.52 Å, the nearest two 91° apart)", "Se2": "1 Sn at 2.50 Å and 4 La (1 at 3.29, 1 at 3.32 and 2 at 3.36 Å)"}, "shortest_distances_of_other_pairs_Å": {"Sn–Sn": 3.68, "La–La": 3.8}, "lowest_mixture_of_other_formulas": [{"formula": "La4O4Se3", "space_group": "Amm2", "share_of_atoms": 0.688, "formation_energy_eV_per_atom": -3.128, "structure_is_from": "the Materials Project"}, {"formula": "SnSe2", "space_group": "P-3m1", "share_of_atoms": 0.188, "formation_energy_eV_per_atom": -0.426, "structure_is_from": "the Materials Project"}, {"formula": "SnSe", "space_group": "Pnma", "share_of_atoms": 0.125, "formation_energy_eV_per_atom": -0.455, "structure_is_from": "the Materials Project"}], "energy_above_that_mixture_meV_per_atom": -7}, "notes_on_the_results": {"notes": ["Through its 4 O and 4 Se, La shares faces with 4 La, edges with 4 La, and corners with 4 La and 4 Sn. Through its 6 Se, Sn shares edges with 4 Sn, and corners with 8 La and 4 Sn (Sn–Se–Sn 161 to 164°).", "The formation energy is relative to double hcp La, grey Sn, O₂ molecules and trigonal Se.", "The relaxed crystal is itself among the listed phases, one built by analogy with a form of La₂SnO₂S₃.", "No moments survive from a start with parallel spins.", "The band gap is direct, at Γ.", "Its band edges weren't searched for again with spin–orbit coupling, so its gap with that may be too wide."]}, "run_times": {"relaxation_and_ground_state": ["The learned potential PET-MAD, first guess at the structure, which DFT may not use (32 atoms): 13 s on 4 vCPUs (AMD EPYC).", "r²SCAN single point, 2 runs (32 atoms): 17 s (16 k-points, spin-polarised) and 19 s (48 k-points) on 16 vCPUs (AMD EPYC).", "r²SCAN single point (32 atoms, 12 k-points): 22 s on 4 vCPUs (Intel Xeon).", "r²SCAN relaxation (32 atoms, 16 k-points, 6 steps): 22 s on 16 vCPUs (AMD EPYC).", "r²SCAN single point with band energies (32 atoms, 16 k-points, bands at 48 k-points): 47 s on 16 vCPUs (AMD EPYC).", "r²SCAN single point with band energies (32 atoms, 16 k-points, bands at 4 k-points): 26 s on 4 vCPUs (AMD EPYC).", "r²SCAN+SOC single point with band energies (32 atoms, 12 k-points, bands at 12 k-points): 49 s on 16 vCPUs (AMD EPYC).", "Together these used 45 vCPU-minutes."]}}